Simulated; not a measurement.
{"formula": "AgSn(SO4)2", "space_group": "R-3", "property": "infrared spectrum", "method": {"name": "r²SCAN, from the harmonic vibrations at Γ and the Born charges, with those charges from Berry phases, and with the electronic permittivity in HSE06", "program": "dft", "known_error": "In our tests of r²SCAN on 200 measured infrared and Raman lines of 41 crystals, half of the frequencies were within 1.6% and nine in ten within 7%, soft ones worst, but no intensity was compared with a measurement; none of those tests was on a magnet."}, "notes": ["In our tests HSE06's electronic permittivity was 5% below the measured one in MnO, and 7 to 25% below PBEsol+U's in four oxides.", "By symmetry, the optical modes are 5Ag + 5Eg, seen in Raman spectra alone; and 6Au + 6Eu, seen in infrared spectra alone.", "Only a few kinds of bond are examined in naming a mode's motion, so it may also stretch others.", "An imaginary frequency means that in r²SCAN the crystal would distort along that vibration.", "The lines are at their harmonic, transverse frequencies, and a negative one is imaginary. Stability away from Γ wasn't calculated. Intensities are areas, averaged over directions and for a mole of the formula as it's written. A relative one has the largest as 100, and is null where symmetry forbids the line. Brackets give the direction of the field that is absorbed. Only the main shares of the kinetic energy are given.", "The values leave out spin–orbit coupling.", "The remaining notes are on the crystal's structure and ground state.", "r²SCAN can choose the wrong magnetic order, or give one to a crystal that really has none."], "caution": "The crystal's structure or ground state is in some doubt; see the notes after the results.", "structure": {"cell": {"a": 4.923, "c": 21.672}, "sites": [["Ag", "3a", 0, 0, 0], ["Sn", "3b", 0, 0, 0.5], ["S", "6c", 0, 0, 0.2529], ["O", "6c", 0, 0, 0.3197], ["O", "18f", 0.0093, 0.2897, 0.7714]], "relaxed_in": "r²SCAN", "starting_structure": "a calculated one from the Alexandria database"}, "values": {"infrared_active_lines": 12, "strongest_line_cm-1": null, "as_calculated_for_the_unstable_structure": {"strongest_line_cm-1": 965, "its_intensity_km_per_mol": 5609, "total_intensity_km_per_mol": 9965, "highest_polar_longitudinal_frequency_cm-1": 1262, "lines": [{"frequency_cm-1": -70, "symmetry": "Eu (⊥ c)", "relative_intensity": 2, "raman_active": false, "kinetic_energy": "O 92%", "motion": "turns SO₄ groups"}, {"frequency_cm-1": 48, "symmetry": "Au (∥ c)", "relative_intensity": 1, "raman_active": false, "kinetic_energy": "Ag 73%, O 15%"}, {"frequency_cm-1": 49, "symmetry": "Eu (⊥ c)", "relative_intensity": 0, "raman_active": false, "kinetic_energy": "Ag 70%"}, {"frequency_cm-1": 128, "symmetry": "Eg", "relative_intensity": null, "raman_active": true, "kinetic_energy": "O 80%, S 20%", "motion": "shifts SO₄ groups"}, {"frequency_cm-1": 129, "symmetry": "Au (∥ c)", "relative_intensity": 0, "raman_active": false, "kinetic_energy": "O 70%, Sn 26%", "motion": "turns SO₄ groups"}, {"frequency_cm-1": 142, "symmetry": "Eu (⊥ c)", "relative_intensity": 18, "raman_active": false, "kinetic_energy": "Sn 57%, O 34%"}, {"frequency_cm-1": 171, "symmetry": "Eg", "relative_intensity": null, "raman_active": true, "kinetic_energy": "O 88%", "motion": "turns SO₄ groups"}, {"frequency_cm-1": 174, "symmetry": "Ag", "relative_intensity": null, "raman_active": true, "kinetic_energy": "O 71%, S 29%", "motion": "shifts SO₄ groups"}, {"frequency_cm-1": 247, "symmetry": "Au (∥ c)", "relative_intensity": 6, "raman_active": false, "kinetic_energy": "O 53%, Sn 41%", "motion": "stretches Sn–O"}, {"frequency_cm-1": 280, "symmetry": "Ag", "relative_intensity": null, "raman_active": true, "kinetic_energy": "O 93%", "motion": "turns SO₄ groups"}, {"frequency_cm-1": 414, "symmetry": "Eu (⊥ c)", "relative_intensity": 2, "raman_active": false, "kinetic_energy": "O 99%", "motion": "bends SO₄ groups"}, {"frequency_cm-1": 440, "symmetry": "Eg", "relative_intensity": null, "raman_active": true, "kinetic_energy": "O 99%", "motion": "bends SO₄ groups"}, {"frequency_cm-1": 558, "symmetry": "Au (∥ c)", "relative_intensity": 4, "raman_active": false, "kinetic_energy": "O 75%, S 25%", "motion": "bends SO₄ groups"}, {"frequency_cm-1": 570, "symmetry": "Ag", "relative_intensity": null, "raman_active": true, "kinetic_energy": "O 81%, S 19%", "motion": "bends SO₄ groups"}, {"frequency_cm-1": 588, "symmetry": "Eu (⊥ c)", "relative_intensity": 7, "raman_active": false, "kinetic_energy": "O 75%, S 25%", "motion": "bends SO₄ groups"}, {"frequency_cm-1": 602, "symmetry": "Eg", "relative_intensity": null, "raman_active": true, "kinetic_energy": "O 75%, S 25%", "motion": "bends SO₄ groups"}, {"frequency_cm-1": 943, "symmetry": "Au (∥ c)", "relative_intensity": 7, "raman_active": false, "kinetic_energy": "O 96%", "motion": "stretches S–O symmetrically"}, {"frequency_cm-1": 960, "symmetry": "Ag", "relative_intensity": null, "raman_active": true, "kinetic_energy": "O 98%", "motion": "stretches S–O symmetrically"}, {"frequency_cm-1": 965, "symmetry": "Eu (⊥ c)", "relative_intensity": 100, "raman_active": false, "kinetic_energy": "O 56%, S 44%", "motion": "stretches S–O antisymmetrically"}, {"frequency_cm-1": 982, "symmetry": "Eg", "relative_intensity": null, "raman_active": true, "kinetic_energy": "O 58%, S 42%", "motion": "stretches S–O antisymmetrically"}, {"frequency_cm-1": 1191, "symmetry": "Au (∥ c)", "relative_intensity": 29, "raman_active": false, "kinetic_energy": "O 60%, S 40%", "motion": "stretches S–O antisymmetrically"}, {"frequency_cm-1": 1247, "symmetry": "Ag", "relative_intensity": null, "raman_active": true, "kinetic_energy": "O 57%, S 43%", "motion": "stretches S–O antisymmetrically"}]}}, "ground_state": {"method": "r²SCAN", "program": "dft", "energy_above_hull_meV_per_atom": 108, "magnetic_order": "antiferromagnetic"}, "notes_on_the_results": {"notes": ["No line or strength counts as a value, since the structure is unstable.", "The Born charges, as means over directions and each element's atoms, are 1.54 for Ag, 4.38 for Sn, 4.11 for S and −1.77 for O. A line's dipole needn't follow from the mean Born charges, since their principal values run from −3.42 to −0.82 for O.", "The remaining notes are on the crystal's structure and ground state.", "In r²SCAN, a gap as narrow as this crystal's is often half the real one, or less."]}, "run_times": {"this_property": ["r²SCAN finite-difference Γ-point phonons with their ground state (24 atoms, 128 k-points, spin-polarised): 15 min on 16 vCPUs (Intel Xeon).", "r²SCAN single point with Berry-phase polarisation, 13 runs (24 atoms, 8×8×8 k-mesh, spin-polarised): 42 s to 4.9 min each on 16 vCPUs, summing to 38 min.", "HSE06 single point (24 atoms, 49 k-points, spin-polarised): 64 s on 16 vCPUs (Intel Xeon).", "HSE06 DFPT permittivity and Born charges with their ground state (24 atoms, 49 k-points, further k-points of its own for the field's response, spin-polarised): 15 min on 32 vCPUs (Intel Xeon).", "Together these used 23 vCPU-hours."]}}